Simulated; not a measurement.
{"material": "amorphous Al₀.₈La₀.₂O₁.₀₉N₀.₂₇ on GaN", "family": "amorphous insulators on GaN and silicon carbide", "design": {"channel": "GaN", "host": "Al", "guest": "La", "share": 0.2, "nitrogen": 0.2}, "what": "one cell of amorphous Al₀.₈La₀.₂O₁.₀₉N₀.₂₇", "formula": "Al40La10N14O54", "method": "Quenched from the melt with the learned potential PET-MAD, which also gave the vibrations, and relaxed with its cell in r²SCAN (our DFT code). The gap with vibrations is from one snapshot, so its difference from the gap at rest is noisy. A gap is at Γ. It passes over one filled level for every 20 anions, and up to as many empty ones that are spread over fewer than ten atoms. Our DFT code is version 0.2.0, and VASP is version 6.6.1, in our patched build r10. PET-MAD gives forces in two ways, as the gradient of its energy and by a quicker direct prediction, which needn't agree with it. This cell was quenched with the gradient, and the glasses in the method's own check against measurements with the direct forces. The optical permittivity is from r²SCAN in VASP.", "check_against_measurements": {"summary": "Barriers for holes were compared with 18 photoemission values from three groups, mostly of simple oxides on GaN. A change of insulator within one group's values was 0.63 eV off, against 1.03 eV for predicting no change, but among the metal oxides alone it was hardly better than predicting no change. Barriers for electrons failed the same check (1.6 eV off, no better than no change), and oxynitrides, the interface's own dipole and the other properties are unchecked.", "properties": {"barrier for holes": {"bar": "missed, with an error in a change of 0.63 eV, where 0.5 was allowed and predicting no change gives 1.03", "least_change_taken_as_resolved": "0.65 eV"}}, "failed": {"barrier for electrons": "an error in a change of 1.63 eV, against a bar of 0.50 and 1.60 for predicting no change"}}, "known_limit": "Against 12 measured cases on GaN and SiC, ten of this method's conduction edges were within about 0.8 eV, as often high as low. MgO's was about 3 eV too low, and that of an oxide of Al and Ti 1.5 eV too high. So a change in the barrier for electrons between insulators was no better than predicting none.", "caveats": ["By our own rule, a cell is partly crystallised if its cations' strongest Bragg peak is over half a perfect crystal's. Glassy ones have 0.15 to 0.4 of it, and some lie between.", "The hybrid's gaps of these glasses can miss those of real films by about 2 eV either way. Silica's is 9.9 eV against a measured 8.9 (Afanas'ev and Stesmans, 2000), and MgO's barriers on GaN are 2.3 eV for holes and 0.1 for electrons, against a measured 1.2 and 2.8 (Supardan and colleagues, 2019)."], "quench_ps": 13.8, "partly_crystallised": false, "density_g_cm3": 3.892, "optical_permittivity_zz": 3.411, "gap_ev": {"r2scan": 3.575, "hse06": 4.446, "dielectric_dependent_pbe0": 5.536, "dielectric_dependent_pbe0_with_vibrations": 5.019}, "cations": {"Al": {"anions_around": 4.175, "median_bond_angstrom": 1.809}, "La": {"anions_around": 7.0, "median_bond_angstrom": 2.561}}, "largest_force_left_ev_angstrom": 0.035, "structure_from_learned_potential": {"lattice_angstrom": [[11.4, 0.0, 0.0], [0.0, 11.4, 0.0], [0.0, 0.0, 11.4]], "sites_fractional": [["La", 0.7633, 0.2043, 0.4766], ["Al", 0.9122, 0.4242, 0.2556], ["Al", 0.9035, 0.7546, 0.8972], ["Al", 0.8743, 0.2442, 0.8667], ["La", 0.7217, 0.8207, 0.1449], ["O", 0.2062, 0.6973, 0.1069], ["O", 0.0484, 0.3961, 0.3349], ["O", 0.9976, 0.1984, 0.7771], ["O", 0.3354, 0.8118, 0.7032], ["Al", 0.7453, 0.5047, 0.5743], ["N", 0.9478, 0.2012, 0.0063], ["Al", 0.7018, 0.7422, 0.7065], ["O", 0.6619, 0.7345, 0.3595], ["N", 0.2143, 0.1206, 0.9284], ["Al", 0.8643, 0.1723, 0.156], ["Al", 0.3509, 0.7856, 0.5564], ["O", 0.9154, 0.8043, 0.0447], ["Al", 0.0123, 0.3761, 0.4887], ["N", 0.4046, 0.7897, 0.2325], ["Al", 0.2362, 0.8, 0.9946], ["O", 0.7133, 0.1821, 0.1054], ["N", 0.8132, 0.2986, 0.2701], ["N", 0.0821, 0.9875, 0.6415], ["O", 0.8778, 0.5646, 0.3156], ["O", 0.667, 0.4986, 0.4377], ["N", 0.5624, 0.9824, 0.1711], ["Al", 0.3032, 0.6585, 0.7474], ["O", 0.3002, 0.3059, 0.3316], ["Al", 0.6382, 0.8615, 0.465], ["N", 0.0298, 0.2238, 0.5236], ["O", 0.5829, 0.2159, 0.3242], ["O", 0.1674, 0.591, 0.7781], ["Al", 0.6267, 0.0673, 0.0548], ["O", 0.6037, 0.008, 0.7938], ["O", 0.7232, 0.229, 0.8397], ["O", 0.5391, 0.8134, 0.9951], ["O", 0.8632, 0.3991, 0.8469], ["O", 0.3302, 0.9216, 0.0314], ["Al", 0.2999, 0.1513, 0.31], ["Al", 0.4946, 0.4325, 0.7223], ["O", 0.484, 0.5976, 0.0426], ["La", 0.4742, 0.4006, 0.3977], ["La", 0.9197, 0.8359, 0.5507], ["Al", 0.04, 0.1527, 0.3756], ["Al", 0.4522, 0.1863, 0.6145], ["La", 0.978, 0.5604, 0.7057], ["Al", 0.8671, 0.4878, 0.981], ["Al", 0.9674, 0.9496, 0.0542], ["Al", 0.4568, 0.8837, 0.1113], ["O", 0.1097, 0.9461, 0.1091], ["O", 0.9767, 0.7843, 0.7601], ["O", 0.3109, 0.1084, 0.5953], ["O", 0.4128, 0.0475, 0.3565], ["Al", 0.9824, 0.1192, 0.6375], ["O", 0.0578, 0.6857, 0.4846], ["N", 0.4171, 0.3519, 0.6032], ["Al", 0.3665, 0.6291, 0.1726], ["Al", 0.5665, 0.0599, 0.3103], ["O", 0.2993, 0.6394, 0.5706], ["O", 0.7165, 0.9608, 0.9898], ["O", 0.9329, 0.0475, 0.4114], ["O", 0.655, 0.4471, 0.6926], ["Al", 0.6384, 0.8776, 0.8819], ["Al", 0.2252, 0.0372, 0.0664], ["O", 0.0148, 0.1893, 0.2246], ["Al", 0.5707, 0.1767, 0.8334], ["Al", 0.3742, 0.8965, 0.361], ["N", 0.6958, 0.9867, 0.3758], ["O", 0.8328, 0.0785, 0.6394], ["O", 0.8726, 0.4148, 0.5502], ["O", 0.4342, 0.5659, 0.7776], ["La", 0.3608, 0.2795, 0.0121], ["O", 0.7636, 0.7861, 0.8495], ["La", 0.0412, 0.6907, 0.272], ["O", 0.5661, 0.3881, 0.1623], ["Al", 0.5051, 0.716, 0.3421], ["Al", 0.6931, 0.39, 0.8386], ["N", 0.8009, 0.6415, 0.6313], ["La", 0.1681, 0.5241, 0.9795], ["La", 0.2272, 0.3056, 0.6886], ["O", 0.8689, 0.01, 0.1684], ["O", 0.539, 0.3487, 0.8514], ["Al", 0.7278, 0.5935, 0.3287], ["O", 0.2586, 0.8827, 0.4683], ["Al", 0.0588, 0.1278, 0.9071], ["Al", 0.4807, 0.6772, 0.9026], ["O", 0.7076, 0.4843, 0.9712], ["Al", 0.8455, 0.9682, 0.3195], ["N", 0.6004, 0.1413, 0.5853], ["Al", 0.0358, 0.295, 0.1056], ["O", 0.4276, 0.172, 0.7689], ["O", 0.3023, 0.1266, 0.1613], ["O", 0.9838, 0.9883, 0.8989], ["O", 0.3273, 0.7045, 0.9082], ["Al", 0.1778, 0.5856, 0.4921], ["O", 0.2068, 0.557, 0.3426], ["O", 0.252, 0.3749, 0.8723], ["Al", 0.2098, 0.417, 0.2578], ["O", 0.12, 0.4591, 0.5661], ["O", 0.1763, 0.8668, 0.8727], ["O", 0.693, 0.6067, 0.1773], ["N", 0.9638, 0.4451, 0.1014], ["Al", 0.0637, 0.9088, 0.7838], ["O", 0.8952, 0.8223, 0.325], ["N", 0.7083, 0.8689, 0.6064], ["Al", 0.202, 0.0186, 0.531], ["O", 0.9401, 0.6063, 0.915], ["O", 0.1805, 0.0868, 0.3869], ["Al", 0.6661, 0.2849, 0.2111], ["O", 0.5166, 0.1344, 0.9732], ["O", 0.1781, 0.3349, 0.1194], ["O", 0.4603, 0.5783, 0.3006], ["Al", 0.6839, 0.0219, 0.6566], ["O", 0.3039, 0.4911, 0.1474], ["La", 0.3496, 0.9892, 0.8129], ["Al", 0.6062, 0.516, 0.0891], ["O", 0.567, 0.7531, 0.7904], ["N", 0.4781, 0.8178, 0.4636]]}, "structure_after_r2scan": {"lattice_angstrom": [[11.444, -0.118, 0.286], [-0.118, 11.651, 0.159], [0.286, 0.159, 11.3]], "sites_fractional": [["La", 0.7695, 0.2175, 0.4881], ["Al", 0.923, 0.429, 0.243], ["Al", 0.8933, 0.7541, 0.9035], ["Al", 0.8854, 0.2486, 0.863], ["La", 0.705, 0.8287, 0.1522], ["O", 0.1992, 0.7003, 0.1065], ["O", 0.0608, 0.4078, 0.3231], ["O", 0.0087, 0.1993, 0.7733], ["O", 0.3374, 0.803, 0.709], ["Al", 0.7487, 0.5133, 0.5664], ["N", 0.9546, 0.2028, 0.0028], ["Al", 0.6984, 0.7428, 0.7087], ["O", 0.6546, 0.7283, 0.36], ["N", 0.2144, 0.1045, 0.9312], ["Al", 0.8699, 0.175, 0.1563], ["Al", 0.3484, 0.7907, 0.5598], ["O", 0.9063, 0.8057, 0.0504], ["Al", 0.0141, 0.3847, 0.4799], ["N", 0.395, 0.7929, 0.2447], ["Al", 0.2468, 0.7864, 0.9837], ["O", 0.7174, 0.1795, 0.1141], ["N", 0.8244, 0.3011, 0.2668], ["N", 0.0842, 0.9956, 0.6475], ["O", 0.8752, 0.5676, 0.2891], ["O", 0.6673, 0.4997, 0.4336], ["N", 0.5521, 0.9884, 0.1693], ["Al", 0.3019, 0.6478, 0.7377], ["O", 0.2996, 0.2933, 0.3251], ["Al", 0.6379, 0.8571, 0.4656], ["N", 0.0159, 0.2322, 0.5151], ["O", 0.5917, 0.2126, 0.3352], ["O", 0.174, 0.5615, 0.7727], ["Al", 0.6341, 0.0698, 0.0511], ["O", 0.5967, 0.9904, 0.7976], ["O", 0.7365, 0.2308, 0.8355], ["O", 0.5421, 0.8085, 0.0139], ["O", 0.8806, 0.3998, 0.8366], ["O", 0.3278, 0.9099, 0.0281], ["Al", 0.2999, 0.1417, 0.3074], ["Al", 0.5058, 0.4257, 0.714], ["O", 0.5021, 0.5522, 0.9964], ["La", 0.4741, 0.4023, 0.3861], ["La", 0.9204, 0.8487, 0.5564], ["Al", 0.0388, 0.1516, 0.3755], ["Al", 0.4502, 0.1893, 0.6234], ["La", 0.9737, 0.5765, 0.7025], ["Al", 0.88, 0.478, 0.9744], ["Al", 0.9613, 0.9493, 0.0565], ["Al", 0.4502, 0.8832, 0.1152], ["O", 0.0958, 0.9358, 0.1223], ["O", 0.9742, 0.7907, 0.7686], ["O", 0.3236, 0.0988, 0.5983], ["O", 0.413, 0.0514, 0.3603], ["Al", 0.9857, 0.1229, 0.6379], ["O", 0.0438, 0.6976, 0.5398], ["N", 0.4248, 0.3483, 0.5989], ["Al", 0.3024, 0.6486, 0.2395], ["Al", 0.5678, 0.0622, 0.3084], ["O", 0.291, 0.6479, 0.5698], ["O", 0.7184, 0.9603, 0.9884], ["O", 0.9248, 0.0527, 0.4105], ["O", 0.6653, 0.4438, 0.6882], ["Al", 0.6332, 0.8694, 0.8918], ["Al", 0.2184, 0.0186, 0.07], ["O", 0.0239, 0.1924, 0.2225], ["Al", 0.5829, 0.1727, 0.8105], ["Al", 0.3783, 0.902, 0.3661], ["N", 0.6877, 0.981, 0.3693], ["O", 0.8362, 0.0754, 0.6436], ["O", 0.8734, 0.4256, 0.5355], ["O", 0.4337, 0.5564, 0.7532], ["La", 0.3681, 0.248, 0.9846], ["O", 0.7576, 0.7842, 0.8524], ["La", 0.0235, 0.7213, 0.2349], ["O", 0.5786, 0.3921, 0.1817], ["Al", 0.4964, 0.7166, 0.3504], ["Al", 0.7001, 0.3836, 0.8366], ["N", 0.7948, 0.6462, 0.6304], ["La", 0.1908, 0.5154, 0.9866], ["La", 0.2264, 0.3521, 0.6839], ["O", 0.8682, 0.0158, 0.1688], ["O", 0.5458, 0.3407, 0.8413], ["Al", 0.7245, 0.5939, 0.317], ["O", 0.2602, 0.8883, 0.4776], ["Al", 0.064, 0.1256, 0.9031], ["Al", 0.4785, 0.6449, 0.8813], ["O", 0.7232, 0.458, 0.9772], ["Al", 0.8406, 0.9728, 0.3216], ["N", 0.6076, 0.1521, 0.626], ["Al", 0.0483, 0.2901, 0.0945], ["O", 0.4237, 0.1698, 0.7806], ["O", 0.2957, 0.1066, 0.1612], ["O", 0.9877, 0.9893, 0.9029], ["O", 0.3272, 0.6822, 0.9029], ["Al", 0.1637, 0.619, 0.4936], ["O", 0.1821, 0.6573, 0.3442], ["O", 0.2606, 0.3676, 0.8693], ["Al", 0.2062, 0.3866, 0.248], ["O", 0.1198, 0.4749, 0.5435], ["O", 0.175, 0.8553, 0.8736], ["O", 0.6755, 0.612, 0.1711], ["N", 0.9835, 0.4377, 0.0868], ["Al", 0.0661, 0.9089, 0.7891], ["O", 0.8894, 0.8312, 0.3328], ["N", 0.7068, 0.8699, 0.6054], ["Al", 0.2085, 0.021, 0.5375], ["O", 0.9298, 0.6108, 0.9171], ["O", 0.1772, 0.0876, 0.3956], ["Al", 0.676, 0.2849, 0.2172], ["O", 0.5372, 0.1372, 0.9628], ["O", 0.1939, 0.328, 0.1052], ["O", 0.4243, 0.5871, 0.3385], ["Al", 0.6866, 0.0162, 0.663], ["O", 0.2786, 0.508, 0.1886], ["La", 0.3531, 0.9843, 0.8034], ["Al", 0.6124, 0.5082, 0.0812], ["O", 0.5636, 0.7464, 0.7958], ["N", 0.4782, 0.8239, 0.4663]]}, "run_times": ["r²SCAN and HSE06 on the channel's crystal in our DFT code (4 atoms): 11 s on 16 vCPUs (Intel Xeon).", "melt and quench of the insulator on the channel with PET-MAD, 10 runs (306 atoms): 1,052 to 4,009 s each on 16 vCPUs (AMD EPYC, Intel Xeon).", "r²SCAN relaxation of the stack in our DFT code, 10 runs (396 atoms): 361 to 1,203 s each on 16 vCPUs (AMD EPYC, Intel Xeon).", "melt, quench and vibrations of the glass with PET-MAD, on its energy's gradient, 6 runs (118 atoms): 2,925 to 10,818 s each on 4 vCPUs (AMD EPYC).", "r²SCAN relaxation of the glass in our DFT code, 6 runs (118 atoms): 113 to 396 s each on 16 vCPUs (AMD EPYC, Intel Xeon).", "levels of the glass in our DFT code, once with HSE06 and twice with dielectric-dependent PBE0, 6 runs (118 atoms): 225 to 606 s each on 16 vCPUs (AMD EPYC, Intel Xeon)."]}